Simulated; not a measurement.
{"property": "migration barrier of a dopant or an impurity", "host": "SrTiO3", "host_structure": "tetragonal", "guest": "Al", "defect": "interstitial Al", "charge": 3, "unpaired_electrons": 0, "choice_of_charge": "A rough first look in r²SCAN tried the charges +3 and +1, and set aside +1, for which it had no lowest form that held its carriers. This one was taken as the only one left. It needn't be the stable one at a given Fermi level.", "definition": "The highest point of the lowest path that was found on which the guest can travel without end in at least one direction, counted from the defect's lowest form (a form is a relaxed local minimum), at a fixed charge and spin. As for diffusion in equilibrium, the path needn't pass through that form, though a guest that starts there has to get out of it first. The guest may take a host atom's site while that atom stays beside it (within 3.3 Å for the lowest form, unless the path has a lower one, and about 4.7 Å on the way, or 0.3 Å more in the larger cell). It leaves out the energy to form the defect, and any trapping at others.", "method": "Plane-wave PAW DFT in our DFT code, on the host's r²SCAN lattice, with the supercell fixed and all atoms free. Forms were relaxed from many starts and joined by climbing-image elastic bands, in r²SCAN at 420 eV, in 80 sites with one mean-value k-point. The search then went on from its low forms and hops in 270 sites with one mean-value k-point. In all it took 141 relaxations and 134 bands in r²SCAN. r²SCAN's barrier is from single points on the deciding structures, at 520 eV with 2×2×2 k-points. HSE06's adds to each of those the change from r²SCAN to HSE06 in the 80-site cell, where both relaxed the forms and the bands. HSE06 had no search of its own. The barrier has no spin polarisation. Single points at 420 eV, with the searches' k-points, then tested the lowest form and the highest saddle against r²SCAN's triplet and, if that lay under 2.5 eV above, against a start with opposite spins. Warnings about magnetism can come from those. A charged cell has a uniform background, and no correction, which would nearly cancel in a barrier. There is no zero-point, thermal, spin–orbit or added dispersion term.", "known_errors": "Against measured barriers of interstitials, r²SCAN missed 13 in covalent semiconductors, mostly silicon, by 0.11 eV on average (at worst 0.75 too low); 5 of H, Li and He in TiO₂, SnO₂ and In₂O₃ by 0.42 eV on average (at worst 1.15 too low); and 10 loosely measured ones, most in nitrides, by 0.43 eV on average (at worst 1.15 too low). HSE06 did about as well. None was of a halogen or in HfO₂, ZrO₂ or Al₂O₃, and a measured barrier can include trapping or be along a harder direction. The search can miss a lower form or path. A second one, with other random starts and twice the effort, moved 3 of 97 barriers by over 0.1 eV. VASP, on the same structures, came within 0.02 eV of 18 r²SCAN barriers of closed-shell defects in hosts with a gap, on average, and 0.11 at worst.", "migration_barrier_eV": {"r2SCAN": 0.42, "HSE06": 0.42}, "r2SCAN_barrier_is_for_travel": "in all three dimensions, to within about 0.05 eV", "directions": {"about": "These are r²SCAN's as relaxed, and those by extent count from form A. Directions and planes are in the conventional cell, and stand for their equivalents, which together may span more dimensions than one path does. All but the lowest had a lighter search, and so are upper bounds.", "r2SCAN_barriers_by_extent_of_travel_eV": {"along [0 0 1]": 0.4, "in all three dimensions": 0.41}}, "path": {"about": "Structures and energies here are r²SCAN's as relaxed, before the final single points, and energies count from form A. A letter stands for all of a form's copies by symmetry, and a hop may be taken either way. Up to five of the lowest forms are listed, with those on the path. Other atoms than those named may lie well off their sites.", "forms": {"A": {"r2SCAN_energy_eV": 0.0, "is": "Al between the sites. Nearest to the guest are 5 O at 1.70 to 1.89 Å."}, "B": {"r2SCAN_energy_eV": -0.03, "is": "Al between the sites. Nearest to the guest are 5 O at 1.70 to 1.88 Å."}, "C": {"r2SCAN_energy_eV": 0.03, "is": "Al between the sites. Nearest to the guest are 5 O at 1.70 to 1.88 Å."}, "D": {"r2SCAN_energy_eV": 0.05, "is": "Al between the sites. Nearest to the guest are 4 O at 1.71 to 1.81 Å."}, "E": {"r2SCAN_energy_eV": 0.06, "is": "Al between the sites. Nearest to the guest are 4 O at 1.77 to 1.78 Å."}, "F": {"r2SCAN_energy_eV": 0.26, "is": "Al between the sites. Nearest to the guest are 5 O at 1.79 to 1.91 Å."}}, "hops": [{"hop": 1, "between": ["E", "B"], "largest_moves": "Al by 1.5 Å", "r2SCAN_energies_along_it_eV": [0.06, 0.07, 0.38, 0.33, 0.16, 0.19, 0.01]}, {"hop": 2, "between": ["E", "A"], "largest_moves": "Al by 1.2 Å", "r2SCAN_energies_along_it_eV": [0.06, 0.17, 0.37, 0.35, 0.14, 0.15, -0.02]}, {"hop": 3, "between": ["A", "F"], "largest_moves": "Al by 1.1 Å", "r2SCAN_energies_along_it_eV": [-0.02, 0.17, 0.15, 0.4, 0.28], "is_the_highest": true}, {"hop": 4, "between": ["C", "F"], "largest_moves": "Al by 1.0 Å and O by 0.8 Å", "r2SCAN_energies_along_it_eV": [0.03, 0.18, 0.15, 0.39, 0.26]}], "a_sequence_of_hops_that_repeats": [1, 2, 3, 4, 4, 3, 2, 1], "at_the_highest_saddle": "Nearest to the guest are 4 O at 1.75 to 1.86 Å."}, "r2SCAN_as_relaxed_by_sites_in_the_supercell_eV": {"80": 0.4, "270": 0.43, "80, for the larger cell's form and saddle": 0.37}, "structures": {"about": "The cells are the host's r²SCAN ones. The atoms are those within 4.5 Å of the guest, in Å from it, as r²SCAN relaxed them. The saddle needn't lie beside the lowest form.", "space_group": "I4/mcm (140)", "conventional_cell_ang": [[5.518, 0.0, 0.0], [0.0, 5.518, 0.0], [0.0, 0.0, 7.827]], "supercell_ang": [[-16.554, 0.0, 0.0], [0.0, 16.554, 0.0], [8.277, -8.277, -11.741]], "lowest_form": ["Al 0.00 0.00 0.00", "O 0.86 0.86 -1.19", "O -1.73 0.22 -0.66", "O 0.22 -1.73 -0.67", "O 1.48 -0.49 1.06", "O -0.49 1.48 1.06", "Sr -1.07 -1.05 1.91", "Ti 2.24 -0.79 -0.84", "Ti -0.80 2.24 -0.83", "Sr -0.78 -0.76 -2.84", "Sr 2.05 2.07 1.25", "O -2.41 -2.41 -0.67", "O 0.48 0.48 3.44", "O -0.99 2.16 -2.69", "Ti -0.83 -3.44 -0.63", "O 2.17 -0.98 -2.69", "Ti -3.48 -0.77 -0.63", "O 0.41 3.57 -0.69", "O 3.58 0.41 -0.68", "O -0.81 -3.52 1.28", "O -3.53 -0.82 1.28", "Ti 1.95 -0.73 3.29", "Ti -0.77 1.99 3.28", "O 3.18 -2.31 -0.51", "O -2.32 3.19 -0.51", "O 0.61 -2.25 3.26", "O -2.26 0.62 3.26", "Sr 2.08 2.10 -2.79", "Sr 1.92 -3.53 1.34", "Sr -3.56 1.96 1.34", "O -3.47 -0.79 -2.67", "O -0.79 -3.48 -2.67"], "highest_saddle": ["Al 0.00 0.00 0.00", "O -0.46 -1.61 -0.49", "O 0.73 -0.30 1.58", "O 1.28 1.20 -0.39", "O -1.63 0.18 0.86", "O 0.20 0.15 -2.32", "Ti -0.98 -1.60 1.65", "Sr -1.33 2.03 -0.75", "Sr 2.16 -1.60 -0.59", "Ti 1.95 1.40 1.51", "Ti -0.89 -1.40 -2.54", "O 0.31 2.75 1.53", "Ti 1.80 1.39 -2.48", "O -2.42 0.04 -2.33", "O 0.27 -2.97 1.73", "O 3.37 0.18 1.31", "Sr -0.91 1.40 3.33", "O -2.50 -2.56 1.37", "O -1.21 -1.26 3.42", "O 0.53 -2.67 -2.71", "O 0.38 2.91 -2.50", "O 3.07 -0.02 -2.33", "Sr -3.69 -1.30 -0.56", "O -2.45 2.93 1.39", "O 1.92 1.43 3.38", "O -3.83 1.56 -0.52", "Sr 1.89 -1.41 3.45", "O -2.27 -2.73 -2.34", "Sr -0.90 -4.14 -0.53", "Ti -3.79 1.54 1.39", "O 3.10 -2.66 1.47", "O 3.07 2.86 1.26", "O 1.71 -4.06 -0.48", "O -0.95 4.34 -0.51"]}, "warnings_in_any_run_including_those_set_aside": {"cutoff_below_recommended": "The cutoff of 420 eV is below the recommended 500 eV.", "neb_end_point": "The first end point is at least 0.033 eV higher than another geometry on the same side of the energy maximum, so the barrier from this end point is underestimated.", "lost_moment": "An atom or the cell lost its initial magnetic moment."}, "run_times": ["a first look at one charge, with several r²SCAN relaxations side by side, in our DFT code (81 atoms): 153 s on 16 vCPUs (AMD EPYC).", "a stretch of the search, which is many r²SCAN relaxations and elastic bands, in our DFT code, 10 runs (81 to 271 atoms): 2,788 to 8,422 s each on 16 vCPUs (AMD EPYC, Intel Xeon).", "r²SCAN single point, in our DFT code, 2 runs (81 atoms): 20 to 29 s each on 16 vCPUs (AMD EPYC).", "r²SCAN single point, at the higher cutoff and on the finer mesh, in our DFT code, 8 runs (271 atoms): 362 to 426 s each on 16 vCPUs (AMD EPYC).", "relaxations in r²SCAN and then in HSE06, in our DFT code, 3 runs (81 atoms): 94 to 97 s each on 16 vCPUs (AMD EPYC).", "elastic bands in r²SCAN and then in HSE06, with their ends' relaxations, in our DFT code, 5 runs (81 atoms): 335 to 553 s each on 16 vCPUs (AMD EPYC).", "HSE06 single point, in our DFT code (81 atoms): 52 s on 16 vCPUs (AMD EPYC).", "r²SCAN single points that test a closed shell against spin-polarised states, in our DFT code, 3 runs (81 to 271 atoms): 36 to 483 s each on 16 vCPUs (AMD EPYC)."]}